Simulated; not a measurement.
{"formula": "Y", "space_group": "P6_3/mmc", "property": "the elastic constants, and the bulk, shear and Young's moduli", "method": {"name": "small strains, starting from the crystal as relaxed in RPBE", "program": "our DFT code", "run_in": "RPBE", "as_run": ["Our DFT code strained the relaxed crystal, in RPBE."], "in_general": "The cell is strained slightly along each independent direction, its atoms are relaxed, and the elastic constants are read from the stresses, in the ground state's own method and magnetic order. The moduli are Hill's means for a dense polycrystal at 0 K. They say how a perfect crystal gives at first, and nothing of when it yields or breaks. Our DFT code, VASP or ABINIT gives the forces and stresses, and our own scripts fit the constants to them. Outside our DFT code they also relax the atoms, and they correct VASP's stress for its cutoff."}, "notes": ["Our DFT code strained the relaxed crystal, in RPBE."], "values": {"bulk_modulus_in_GPa": 39, "shear_modulus_in_GPa": 25, "Young's_modulus_in_GPa": 63}, "structure": {"cell": {"a": 3.701, "c": 5.751}, "sites": [["Y", "2c", "1/3", "2/3", 0.25]], "relaxed_in": "RPBE", "starting_structure": "a measured one from the Crystallography Open Database"}, "notes_on_the_results": {"notes": ["Elastic constants in GPa (atoms relaxed under strains of about 2%, x along a and y in the plane of a and b): C₁₁ = 73.8, C₁₂ = 24.1, C₁₃ = 19.0, C₃₃ = 76.6, C₄₄ = 24.3.", "A polycrystal, by Hill's mean: bulk modulus 38.7 GPa, shear modulus 25.4 GPa, Young's modulus 62.5 GPa, Poisson's ratio 0.23."]}, "run_times": {"this_calculation": ["Our DFT code, RPBE relaxation in a fixed cell for the elastic constants, 2 runs (2 atoms, 6,776 k-points, 1 step): 5 s each on 4 vCPUs.", "Our DFT code, RPBE relaxation in a fixed cell for the elastic constants, 2 runs (2 atoms, 6,776 k-points, 3 steps): 9 to 10 s each on 16 vCPUs (AMD EPYC).", "Together these used 5.7 vCPU-minutes."]}}